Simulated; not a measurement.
{"formula": "BaCa(HPO4)2", "space_group": "P2_1/c", "property": "elastic stiffness", "method": {"name": "r²SCAN, from the stresses under strains of about 1% with the atoms relaxed, at 0 K", "program": "dft", "known_error": "In our tests of r²SCAN on semiconductors and insulators without moments, the bulk modulus was typically 6% from the measured one (167 crystals), and the shear modulus 4%, mostly too high (57)."}, "notes": ["The constants are the independent ones, in Voigt's notation, with x along a and y in the plane of a and b.", "The first three moduli are a polycrystal's, as Hill's means of Reuss's and Voigt's bounds, and they give the sound speeds and the Debye temperature. The hydrostatic bulk modulus is a single crystal's, in the limit of zero pressure. The minimum conductivity is Cahill's estimate of what vibrations alone would carry in the same solid fully disordered, at high temperature, and isn't the crystal's.", "An elastically stable crystal can still have unstable vibrations.", "The remaining notes are on the crystal's structure and ground state.", "The gap in r²SCAN is typically 20 to 30% too narrow, by our tests."], "structure": {"cell": {"a": 9.855, "b": 7.931, "c": 9.538, "beta": 115.64}, "sites": [["Ba", "4e", 0.2251, 0.1435, 0.0528], ["Ca", "4e", 0.2755, 0.6414, 0.2117], ["H", "4e", 0.0496, 0.6644, 0.3407], ["H", "4e", 0.4912, -0.0275, 0.3745], ["P", "4e", 0.0729, 0.5655, 0.836], ["P", "4e", 0.4988, 0.7395, 0.5751], ["O", "4e", 0.0264, 0.7345, 0.8951], ["O", "4e", 0.0766, 0.5287, 0.2561], ["O", "4e", 0.1412, 0.6095, 0.7245], ["O", "4e", 0.1779, 0.0284, 0.481], ["O", "4e", 0.3509, 0.6627, 0.557], ["O", "4e", 0.3611, 0.1377, 0.8271], ["O", "4e", 0.4859, 0.0892, 0.3283], ["O", "4e", 0.4941, 0.7159, 0.9167]], "relaxed_in": "r²SCAN", "starting_structure": "a measured one from the Crystallography Open Database"}, "values": {"bulk_modulus_GPa": 64.6, "shear_modulus_GPa": 32.0, "young_modulus_GPa": 82.3, "poisson_ratio": 0.29, "elastically_stable": true, "elastic_constants_GPa": {"C11": 113, "C12": 45.6, "C13": 31.8, "C22": 135, "C23": 55.8, "C33": 86.4, "C44": 34.0, "C55": 29.3, "C66": 33.9, "C15": -8.0, "C25": 2.2, "C35": 1.5, "C46": -3.9}, "density_g_per_cm3": 3.65, "hydrostatic_bulk_modulus_GPa": 62.6, "bulk_modulus_bounds_GPa": [62.6, 66.7], "shear_modulus_bounds_GPa": [31.2, 32.8], "universal_anisotropy_index": 0.33, "bulk_over_shear_modulus": 2.02, "young_moduli_along_x_y_z_GPa": [91.8, 91.9, 61.4], "linear_compressibilities_along_x_y_z_per_TPa": [5.83, 2.1, 8.06], "longitudinal_sound_speed_km_per_s": 5.42, "transverse_sound_speed_km_per_s": 2.96, "mean_sound_speed_km_per_s": 3.3, "debye_temperature_K": 429, "minimum_lattice_thermal_conductivity_W_per_m_K": 1.2}, "ground_state": {"method": "r²SCAN", "program": "dft", "energy_above_hull_meV_per_atom": 0, "magnetic_order": "none"}, "run_times": {"this_property": ["r²SCAN relaxation in a fixed cell for the elastic constants, 9 runs (56 atoms, 36 k-points): from 21 s (2 steps) to 71 s (7 steps) on 16 vCPUs, summing to 6.2 min."]}}